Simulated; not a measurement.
{"formula": "AmOAt", "space_group": "P4/nmm", "property": "band gap", "method": {"name": "HSE06, without phonons or spin–orbit coupling", "program": "our DFT code", "known_error": "We have no test on such magnets, and in our tests on four magnetic dioxides of actinides HSE06 missed the measured gap by 0.3 eV on average."}, "notes": ["The least direct gap is taken within one spin.", "With americium this gap may depend on the code: in our one test, of its diiodide, VASP's was 0.4 eV narrower than our DFT code's.", "HSE06's band edges were sought on its k-mesh, at points where the ground state's bands lie at or near their edges, and where its own levels pointed to a narrower gap. So a place that symmetry doesn't fix is usually taken from those bands, and is only rough.", "HSE06 with spin–orbit coupling isn't set up here for magnets.", "Spin–orbit coupling, which is left out, splits a partly filled f shell, and may change this gap markedly.", "Coordinates of k are in the reciprocal axes of the conventional cell.", "The remaining notes are on the crystal's structure and ground state.", "Nearly all the compounds of Am and At from which the hull is built are copies of like elements' compounds, so a missing competing phase is likelier than usual.", "Spin–orbit coupling, left out unless a result names it, is strong in At. In our r²SCAN tests it raised four astatides' formation energies by 0.2 eV per At atom, lowered KAtF₄'s by as much, and narrowed the astatides' gaps by up to 0.9 eV.", "A partly filled 5f shell has several states in r²SCAN, and a calculation can end in one that is up to 0.1 eV per atom above the lowest, with another gap and another ranking of the magnetic orders. In our tests, r²SCAN's volumes for metals with moments on americium ran from 4 to 15% too large. In our tests against measurement, r²SCAN bound trivalent americium too weakly, by about 0.8 eV for each Am atom, and tetravalent by 0.4. So it can make americium divalent where it really isn't.", "The ground state's moments on americium are the spins alone, without the orbital moments that spin–orbit coupling brings. In trivalent americium, the usual kind, the orbital moment cancels the spin, so americium may really have no moment.", "DFT can miss strong correlation in the 5f bands of americium, so the real states at the Fermi level may be quite different.", "Without a U, r²SCAN+rVV10 can turn an insulating oxide or halide with moments into a metal.", "r²SCAN+rVV10 can give a metal moments that are too large, or that the real one lacks, and can choose the wrong order."], "caution": "The crystal's structure or ground state is in some doubt; see the notes after the results.", "structure": {"origin_choice": 2, "cell": {"a": 4.032, "c": 9.568}, "sites": [["Am", "2c", 0.25, 0.25, 0.122], ["O", "2a", 0.75, 0.25, 0], ["At", "2c", 0.25, 0.25, 0.6695]], "relaxed_in": "r²SCAN+rVV10", "starting_structure": "a guess, made by putting other elements into another crystal's structure, with its cell estimated from like compounds, by learned potentials and a fit to DFT's volumes"}, "values": {"band_gap_eV": 1.61, "gap_type": "indirect", "valence_top_at": "near k = (0.43, 0, 0)", "conduction_bottom_at": "Γ", "least_direct_gap_eV": 1.78, "least_direct_gap_at": "Γ", "band_gap_with_spin_orbit_eV": null}, "ground_state": {"method": "r²SCAN+rVV10", "program": "our DFT code", "energy_above_hull_meV_per_atom": 0, "band_gap_eV": 0.0, "band_gap_with_spin_orbit_eV": 0.0, "magnetic_order": "ferromagnetic", "kind_of_order_is_decided_in_this_method": false}, "notes_on_the_results": {"notes": ["Both edges belong to the majority spin.", "The structure was relaxed as a metal's, since r²SCAN+rVV10 leaves it no gap.", "The remaining notes are on the crystal's structure and ground state.", "The magnetic order is undecided, since the lowest states are too close to rank with confidence.", "Spin–orbit coupling takes the ground state's density of states at the Fermi level from 0.34 to 0.81 per eV per atom. So large a change may come from a sharp peak, and is then unreliable."]}, "run_times": {"this_property": ["Our DFT code, HSE06 single point with band energies, 2 runs (6 atoms, 147 k-points, bands at 12 k-points, spin-polarised): 6.5 to 8.9 min each on 16 vCPUs (Intel Xeon).", "Our DFT code, PBEsol+U single point, 2 runs (6 atoms, 16 k-points, spin-polarised): 6 to 11 s each on 4 vCPUs (Intel Xeon).", "Our DFT code, PBEsol+U search for the lowest filling of the orbitals (6 atoms, 16 k-points, spin-polarised, light settings): 24 s on 4 vCPUs (Intel Xeon).", "Together these used 4.2 vCPU-hours."]}}